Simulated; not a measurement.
{"formula": "Cu2ZnGeSe4", "space_group": "I-42m", "property": "spin–orbit splittings at the band edges", "method": {"name": "r²SCAN with spin–orbit coupling", "program": "dft", "known_error": "In our tests on 11 semiconductors with no atom heavier than tellurium, r²SCAN's split-off energies were typically 5% under the measured ones (in Carrier and Wei, arXiv:cond-mat/0403409), while its gaps are usually too narrow, and its spin splittings have had only one test against measurement (Sakano et al., arXiv:1205.3005)."}, "notes": ["The bands, and so the gap, were made self-consistent with spin–orbit coupling, with no atom moved.", "The remaining notes are on the crystal's structure and ground state.", "r²SCAN puts Cu's and Ag's filled d levels too high, so such a compound's gap is typically 0.6 to 1.1 eV too narrow, and can close."], "values": {"r²SCAN_gap_without_the_coupling_eV": 0.09, "r²SCAN_gap_with_the_coupling_eV": 0.0}, "measured": ["Measured on Cu2ZnGeSe4 (phase not stated): band gap 1.6 eV (direct).", "Measured on Cu2ZnGeSe4 (phase not stated): band gap 1.63 eV (direct)."], "structure": {"cell": {"a": 5.578, "c": 11.192}, "sites": [["Cu", "4d", 0, 0.5, 0.25], ["Zn", "2a", 0, 0, 0], ["Ge", "2b", 0, 0, 0.5], ["Se", "8i", 0.245, 0.245, 0.3709]], "relaxed_in": "r²SCAN", "starting_structure": "a calculated one from the Materials Project"}, "ground_state": {"method": "r²SCAN", "program": "dft", "energy_above_hull_meV_per_atom": 8, "magnetic_order": "none"}, "notes_on_the_results": {"notes": ["With the coupling any gap is under 0.05 eV in this functional, so there are no band edges to tell of.", "HSE06 with the coupling keeps a gap, of 0.72 eV."]}, "run_times": {"this_property": ["r²SCAN+SOC single point with band energies (8 atoms, 147 k-points, with a search for the band edges): 68 s on 16 vCPUs (AMD EPYC)."]}}